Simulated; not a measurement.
{"material": "amorphous In₅₄Sn₃₁Si₁₅ oxide", "family": "amorphous oxide semiconductors", "design": {"base": "In", "second": "Si", "second_percent": 15, "third": "Sn", "third_percent": 31, "fourth": null, "fourth_percent": 0}, "nominal_atomic_percent": {"In": 19.78, "O": 63.37, "Si": 5.49, "Sn": 11.36}, "method": "One cell of this glass, which learned potentials quenched from the melt and DFT then relaxed. One cell's values scatter about the glass's. Springs kept the hot anions from pairing. So fast a quench leaves more disorder than a real glass has, and the composition may really crystallise or unmix. VASP then calculated the cells in r²SCAN+rVV10 at one k-point, without spin. A cell counts as relaxed if no force is over 0.15 eV/Å. A learned potential proposes how the ions follow a strain or a field, and directions in which it slides are pinned. That can leave one cell's modulus a fifth too high. The moduli are Voigt's averages, an upper bound. Neighbours are counted within 1.32 times the cation's usual distance to its three nearest anions, and their means are over the cations. The mean bond length averages each kind of bond's median. The formation energy is from the elements' crystals and molecules, whose runs had their own cutoff and k-meshes, with no correction. The electrons' responses are plain r²SCAN's. ε∞ is from our DFT code, by perturbation theory on a 3×3×3 mesh, with the cells as VASP had relaxed them. The ions' part of κ is VASP's, with Born charges from a finite field at one k-point. The spectrum is VASP's, of independent electrons on a 3×3×3 mesh, with the empty bands raised by HSE06's shift. Tauc's line is fitted where α is 30,000 to 200,000 per cm, and no gap is given where it ends well below the cells' lowest transitions. The index is at 633 nm, from our DFT code's ε∞, with that spectrum's dispersion.", "check_against_measurements": {"summary": "Against measurements on dense films and bulk glasses of oxides and oxynitrides, this method's mean error, and its root-mean-square error in a change, were: density 1% low and 5% (45 cases); Young's modulus 18% low and 21% (29 cases); index 1% high and 3% (34 cases); dielectric constant κ 3% low and 37% (76 cases); Tauc gap 13% low and 23% (31 cases, and 1 with no value). Over amorphous materials of all sorts, they were 1% high and 2% for 50 bond lengths, and 1% high and 13% for 53 coordination numbers. No formation energy or thermal conductivity was compared. Those cases had ε∞ from VASP's finite field at one k-point, so the index and κ with our DFT code's ε∞ haven't been compared with measurements.", "properties": {"density": {"bar": "met", "least_change_taken_as_resolved": "12%"}, "Young's modulus": {"bar": "missed, with an error in a change of 21% (23% among films), against a bar of 11% and 64% for predicting no change", "least_change_taken_as_resolved": "26%"}, "refractive index": {"bar": "missed, with an error in a change of 4.1% among films, against a bar of 3.5% and 19% for predicting no change", "least_change_taken_as_resolved": "7%"}, "dielectric constant κ": {"bar": "missed, with an error in a change of 37% (45% among films), against a bar of 15% and 90% for predicting no change", "least_change_taken_as_resolved": "57%"}, "mean bond length": {"bar": "missed, with an error in a change of 2.7% among films, against a bar of 2% and 22% for predicting no change", "least_change_taken_as_resolved": "4%"}, "mean coordination number": {"bar": "missed, with an error in a change of 13% (15% among films), against a bar of 10% and 69% for predicting no change", "least_change_taken_as_resolved": "17%"}}}, "atoms_in_the_cell": {"In": 20, "O": 64, "Si": 6, "Sn": 11}, "density_g_per_cm3": 6.032, "youngs_modulus_gpa": 94.795, "mean_coordination": 5.514, "mean_bond_length_angstrom": 2.066, "formation_energy_ev_per_atom": -1.958, "static_dielectric_constant": 12.971, "refractive_index": 2.031, "bulk_modulus_gpa": 77.996, "shear_modulus_gpa": 36.532, "electronic_dielectric_constant": 3.945, "hse06_gap_between_levels_at_gamma_ev": 2.496, "failures": [], "structure_from_the_learned_potential": {"cubic_cell_side_angstrom": 11.007, "positions_angstrom": {"In": [[1.311, 9.534, 4.998], [9.932, 7.893, 1.266], [7.335, 6.057, 6.568], [0.442, 3.045, 3.798], [4.674, 10.468, 1.077], [7.301, 0.3, 6.685], [5.345, 8.926, 8.634], [8.157, 6.121, 10.052], [9.78, 10.895, 2.804], [9.132, 3.344, 7.739], [4.902, 7.085, 0.308], [9.001, 5.467, 2.934], [6.538, 10.942, 3.675], [1.074, 6.575, 4.377], [5.556, 3.247, 6.422], [10.189, 8.49, 7.9], [1.169, 2.192, 1.035], [10.199, 0.501, 9.469], [2.981, 0.918, 9.794], [1.439, 5.629, 0.976]], "O": [[8.611, 1.991, 9.386], [3.275, 6.427, 4.978], [6.37, 1.686, 5.039], [10.933, 2.077, 8.004], [9.607, 3.861, 4.094], [3.041, 2.655, 0.124], [8.5, 7.869, 6.852], [4.774, 0.67, 2.864], [1.176, 7.18, 8.229], [0.267, 9.546, 9.347], [7.341, 4.115, 2.771], [5.164, 3.719, 1.373], [7.602, 9.948, 5.138], [1.203, 10.535, 6.85], [8.17, 1.168, 3.105], [8.914, 1.803, 6.091], [3.446, 10.055, 8.507], [9.951, 6.762, 9.14], [0.938, 1.046, 10.421], [10.916, 9.768, 1.37], [0.654, 3.95, 1.876], [8.945, 6.003, 0.934], [8.307, 8.357, 0.004], [8.04, 4.977, 8.327], [2.784, 5.71, 2.642], [5.053, 0.864, 10.556], [1.31, 4.612, 4.958], [6.084, 6.435, 9.756], [6.319, 1.881, 7.792], [5.163, 4.343, 4.008], [2.769, 0.279, 4.691], [5.59, 7.994, 6.799], [5.557, 6.233, 2.224], [5.151, 8.673, 4.201], [2.518, 0.195, 2.056], [5.026, 3.712, 9.674], [8.133, 6.583, 4.534], [3.807, 7.48, 9.341], [9.034, 8.889, 2.981], [6.802, 10.38, 8.5], [9.469, 10.593, 7.611], [0.666, 5.095, 10.172], [7.499, 4.018, 5.91], [0.903, 2.167, 5.646], [6.634, 9.879, 1.822], [0.015, 4.715, 7.61], [2.872, 1.684, 7.862], [2.785, 2.574, 3.257], [5.829, 9.075, 10.695], [0.127, 1.388, 2.623], [10.461, 10.538, 4.783], [10.919, 7.944, 5.499], [5.407, 5.267, 7.074], [3.92, 8.42, 1.624], [3.504, 3.284, 5.954], [2.836, 9.957, 10.873], [3.585, 5.335, 10.993], [1.388, 7.697, 0.32], [3.161, 8.976, 6.009], [10.886, 6.524, 2.659], [2.598, 4.747, 8.223], [1.996, 8.43, 3.359], [7.984, 10.954, 10.869], [5.096, 10.536, 6.164]], "Si": [[3.226, 1.004, 3.317], [7.304, 9.558, 0.349], [0.318, 5.846, 8.808], [4.209, 3.781, 0.06], [5.816, 4.61, 2.557], [4.78, 8.934, 5.761]], "Sn": [[3.982, 7.297, 3.317], [3.223, 4.401, 4.318], [1.83, 9.315, 1.511], [2.05, 8.59, 9.428], [10.654, 0.777, 6.404], [1.677, 3.348, 7.152], [6.801, 1.11, 9.585], [4.383, 5.445, 8.745], [8.902, 8.402, 4.914], [3.168, 0.049, 6.725], [7.984, 2.754, 4.388]]}}, "structure_relaxed_by_dft": {"cubic_cell_side_angstrom": 10.969, "positions_angstrom": {"In": [[1.347, 9.56, 4.947], [9.861, 7.866, 1.302], [7.303, 6.01, 6.55], [0.502, 2.946, 3.701], [4.621, 10.44, 1.116], [7.305, 0.27, 6.703], [5.348, 8.889, 8.614], [8.158, 6.11, 10.012], [9.771, 10.926, 2.694], [9.098, 3.314, 7.702], [4.913, 7.065, 0.314], [9.091, 5.35, 2.909], [6.516, 10.893, 3.685], [1.058, 6.572, 4.468], [5.537, 3.2, 6.427], [10.215, 8.378, 7.788], [0.817, 2.576, 0.65], [10.171, 0.416, 9.371], [2.956, 0.947, 9.822], [1.477, 5.692, 0.989]], "O": [[8.61, 1.932, 9.357], [3.27, 6.402, 4.99], [6.338, 1.655, 5.055], [10.903, 2.06, 7.955], [9.625, 3.759, 4.107], [2.936, 2.708, 0.165], [8.459, 7.782, 6.827], [4.803, 0.775, 2.847], [1.218, 7.104, 8.211], [0.258, 9.469, 9.273], [7.346, 4.083, 2.761], [5.15, 3.726, 1.363], [7.594, 9.897, 5.141], [1.217, 10.514, 6.827], [8.129, 1.161, 3.092], [8.87, 1.773, 6.077], [3.452, 10.027, 8.494], [9.974, 6.701, 9.132], [0.892, 1.061, 10.341], [10.866, 9.722, 1.312], [0.512, 4.114, 1.889], [8.955, 5.953, 0.933], [8.239, 8.311, 0.023], [8.015, 4.935, 8.319], [2.824, 5.665, 2.634], [5.018, 0.896, 10.567], [1.29, 4.582, 4.93], [6.079, 6.424, 9.705], [6.293, 1.853, 7.812], [5.162, 4.318, 4.006], [2.838, 0.315, 4.71], [5.587, 7.932, 6.784], [5.57, 6.223, 2.232], [5.134, 8.649, 4.195], [2.562, 0.093, 2.135], [4.96, 3.707, 9.645], [8.123, 6.498, 4.477], [3.801, 7.454, 9.304], [9.001, 8.917, 2.974], [6.82, 10.33, 8.532], [9.449, 10.497, 7.511], [0.672, 4.957, 10.176], [7.485, 3.987, 5.91], [0.922, 2.147, 5.591], [6.551, 9.77, 1.883], [0.015, 4.676, 7.579], [2.869, 1.703, 7.874], [2.751, 2.589, 3.252], [5.77, 9.059, 10.683], [0.075, 1.499, 2.289], [10.564, 10.655, 4.626], [10.86, 8.004, 5.534], [5.371, 5.226, 7.039], [3.878, 8.37, 1.616], [3.489, 3.262, 5.944], [2.79, 9.941, 10.837], [3.554, 5.352, 0.002], [1.386, 7.674, 0.289], [3.148, 8.938, 6.004], [10.855, 6.589, 2.737], [2.551, 4.738, 8.204], [1.986, 8.373, 3.361], [7.909, 10.929, 10.948], [5.107, 10.474, 6.198]], "Si": [[3.243, 1.031, 3.306], [7.237, 9.508, 0.407], [0.366, 5.759, 8.797], [4.153, 3.788, 0.08], [5.823, 4.598, 2.556], [4.766, 8.886, 5.764]], "Sn": [[3.968, 7.268, 3.314], [3.215, 4.387, 4.314], [1.808, 9.273, 1.512], [2.06, 8.57, 9.379], [10.626, 0.775, 6.344], [1.669, 3.326, 7.097], [6.781, 1.1, 9.608], [4.35, 5.441, 8.707], [8.825, 8.325, 4.87], [3.181, 0.072, 6.733], [7.949, 2.728, 4.38]]}}, "run_times": ["r²SCAN response to a field in our DFT code, 4 runs (101 atoms): 29 to 34 s each on one H100."]}